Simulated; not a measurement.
{"formula": "YAu6In2", "space_group": "C2/m", "property": "orbital make-up of the electronic states", "method": {"name": "r²SCAN, with Löwdin's projections of the states", "program": "our DFT code", "known_error": "In our tests on 61 crystals, our DFT code and VASP agreed within 0.05 eV on a centre and 1 point on a share nine times in ten, but another choice of orbitals often changes a share by 10 to 60% of itself, and typically moves a centre by 0.1 eV, or by 0.3 for an early metal's d and 0.7 for a metal's p."}, "notes": ["Our DFT code projects the states on free atoms' orbitals, made orthogonal by Löwdin's method, and our own script averages over energy, so counts and shares are approximate.", "A shell's centre is the mean energy of the middle 80% of its filled states, over all its element's atoms, and its marks are the means around their 10% and 90% points. Its count includes its share of the bonds, so a formally empty shell has one too.", "Energies are from the Fermi level, and states are counted down to −12 eV, or −17 for Y 4d, In 5s and In 5p. A shell may have gaps between its marks, so its centre is a mean and needn't be a level. Weight in a distant band can pull a mark far out, and the centre too.", "Densities of states are of both spins, and are converged to about 5%, except beside narrow peaks and in dips. Those at the Fermi level are averaged over about 0.1 eV, so beside a steep edge they take in its tail.", "The rest of the states lies in shells that aren't named, such as most elements' outer s, or in no orbital, as between the atoms. Most metals' empty p shells aren't projected on, so their neighbours' counts and shares take in part of that weight.", "The d shell of Y is wide enough to take in part of the neighbours' states, so its weight in the filled states and at the Fermi level can be too high.", "These states are calculated without spin–orbit coupling, which would split Au 5d and In 5p."], "structure": {"cell": {"a": 5.215, "b": 15.314, "c": 5.109, "beta": 119.95}, "sites": [["Y", "2a", 0, 0, 0], ["Au", "4i", 0.3405, 0, 0.6718], ["Au", "8j", 0.1638, 0.3307, 0.8294], ["In", "4h", 0, 0.1603, 0.5]], "relaxed_in": "r²SCAN", "starting_structure": "a calculated one from the Alexandria database"}, "values": {"filled_shells": {"Y 4d": {"electrons_per_atom": 2.3, "centre_eV": -3.38, "lower_mark_eV": -6.6, "upper_mark_eV": -0.5}, "Au 5d": {"electrons_per_atom": 9.7, "centre_eV": -4.81, "lower_mark_eV": -6.2, "upper_mark_eV": -3.3}, "In 5s": {"electrons_per_atom": 1.3, "centre_eV": -5.99, "lower_mark_eV": -8.8, "upper_mark_eV": -1.0}, "In 5p": {"electrons_per_atom": 2.4, "centre_eV": -3.98, "lower_mark_eV": -7.2, "upper_mark_eV": -0.8}}, "states_at_the_fermi_level_per_eV_per_atom": 0.33, "mean_states_per_eV_per_atom_in_ranges_from_the_fermi_level": {"−1.5 to 0 eV": 0.32, "−0.3 to 0 eV": 0.35, "0 to 0.3 eV": 0.3, "0 to 1.5 eV": 0.36}, "shares_at_the_fermi_level_percent": {"In 5p": 21, "Au 5d": 18, "Y 4d": 16, "In 5s": 11, "the rest": 34}, "states_at_the_fermi_level_per_eV_per_atom_of_its_element": {"Y 4d": 0.47, "Au 5d": 0.086, "In 5s": 0.17, "In 5p": 0.31}}, "ground_state": {"method": "r²SCAN", "program": "our DFT code", "energy_above_hull_meV_per_atom": 70, "magnetic_order": "none"}, "notes_on_the_results": {"notes": ["Within 1.5 eV of the Fermi level the density of states, per eV and atom and averaged over about 0.1 eV, is highest (0.45) at +1.35 eV. Within 1.5 eV of the Fermi level it is lowest (0.30) at −0.50 eV."]}, "run_times": {"this_property": ["Our DFT code, r²SCAN single point with density of states (9 atoms, 8×8×8 k-mesh, 15×15×15 k-mesh for the density of states): 1.9 min on 16 vCPUs (Intel Xeon)."]}}